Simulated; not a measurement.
{"formula": "AuSn4Te2Se", "space_group": "P2/m", "property": "electric field gradients and quadrupole couplings", "method": {"name": "r²SCAN+rVV10", "program": "dft", "known_error": "These runs use's own PAW data, which differ from the ground state's."}, "notes": ["The gradients are for atoms at rest. Vzz is the tensor's principal value of largest size. A coupling is the size of eQVzz/h, for the isotope's tabulated quadrupole moment Q (Stone, IAEA, INDC(NDS)-0833, 2021). A site's number counts its element's sites in the structure's order.", "Spin–orbit coupling is left out, which can move the gradients at and beside Au, Sn and Te. In our tests it moved some heavy elements' by next to nothing, and Bi's in Bi₂Se₃ by over half."], "caution": "Some of these results are doubtful; see the notes after them.", "values": {"sites": {"Au": {"Vzz_1e21_V_per_m2": -10.5, "asymmetry": 0.02, "Vzz_axis": "at 40° to its shortest bond (to Sn)", "isotope": "197Au", "quadrupole_coupling_size_MHz": 139, "highest_NQR_line_MHz": 69.4}, "Sn1": {"Vzz_1e21_V_per_m2": -15.1, "asymmetry": 0.01}, "Sn2": {"Vzz_1e21_V_per_m2": 12.5, "asymmetry": 0.15}, "Te1": {"Vzz_1e21_V_per_m2": 5.23, "asymmetry": 0.36}, "Te2": {"Vzz_1e21_V_per_m2": -5.97, "asymmetry": 0.96}, "Se": {"Vzz_1e21_V_per_m2": -3.25, "asymmetry": 0.26}}}, "structure": {"cell": {"a": 7.374, "b": 4.189, "c": 7.46, "beta": 108.6}, "sites": [["Au", "1a", 0, 0, 0], ["Sn", "2m", 0.2225, 0, 0.7539], ["Sn", "2n", 0.2184, 0.5, 0.2318], ["Te", "1e", 0.5, 0.5, 0], ["Te", "1g", 0.5, 0, 0.5], ["Se", "1f", 0, 0.5, 0.5]], "relaxed_in": "r²SCAN+rVV10", "starting_structure": "a calculated one from the Alexandria database"}, "ground_state": {"method": "r²SCAN+rVV10", "program": "dft", "energy_above_hull_meV_per_atom": 52, "magnetic_order": "none"}, "notes_on_the_results": {"notes": ["By Löwdin's projections in the DFT code, Au's d orbitals hold 9.62 electrons, and dxy + dx²−y² − (dxz + dyz)/2 − dz² is +0.02, with z along the axis of Vzz. These counts move charge from anions to cations, so they compare only between sites with like neighbours, and to about 0.03 electron. A positive imbalance makes Vzz more positive, but uneven p orbitals, which aren't counted, often outweigh it.", "The gradient at Au is less sure than the known error says. Those of linear gold(I) were 11 to 38% too small, and those of square-planar gold(III) up to 1.9 mm/s off, most of all where the measured one is near zero.", "At Sn1, Sn2, Te1, Te2 and Se, a coarser mesh of k-points may change the gradient by up to a quarter, or by 0.04 × 10²¹ V/m² where it is small.", "Where the asymmetry is near 1, Vzz's sign and axis say little."]}, "run_times": {"this_property": ["r²SCAN+rVV10 single point with electric field gradients (8 atoms, 1,760 k-points): 59 s on 16 vCPUs (Intel Xeon).", "r²SCAN+rVV10 single point with electric field gradients on a coarser k-mesh as a check (8 atoms, 896 k-points): 2.3 min on 4 vCPUs (Intel Xeon).", "r²SCAN+rVV10 single point (8 atoms, 384 k-points): 17 s on 16 vCPUs (AMD EPYC).", "Together these used 29 vCPU-minutes."]}}